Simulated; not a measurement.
{"formula": "Ti3Ni4Zn2", "space_group": "P-3m1", "property": "Bader charges", "method": {"name": "r²SCAN, with Bader's analysis of the density", "program": "our DFT code", "known_error": "In our tests on over 100 crystals, our DFT code's and VASP's mean charges of an element differed by 0.01 e in the median, and by about 0.3 e at most, in perchlorates, where our DFT code's match a calculation with all the electrons."}, "notes": ["Sites are numbered by element in the order of the structure's list, and are given only where an element's atoms differ by 0.05 e or more.", "A Bader charge is not an oxidation state: in a salt it's usually smaller, and in an alloy it also counts how the atoms share the space.", "Our own script averages the atoms' charges, and gives any maximum of the density on a bond between two like atoms of a non-metal or metalloid to those atoms.", "Electrons between the atoms, as in an electride, count as an atom's unless the density has a maximum there."], "values": {"mean_charges_e": {"Ti": 1.27, "Ni": -0.84, "Zn": -0.22}, "charges_of_unlike_sites_e": {"Ti1": 1.43, "Ti2": 1.19, "Ni1": -0.98, "Ni2": -0.71}, "mean_basin_volumes_Å3": {"Ti": 10.1, "Ni": 14.4, "Zn": 13.2}}, "structure": {"cell": {"a": 4.12, "c": 7.793}, "sites": [["Ti", "1a", 0, 0, 0], ["Ti", "2d", "1/3", "2/3", 0.4151], ["Ni", "2c", 0, 0, 0.3369], ["Ni", "2d", "1/3", "2/3", 0.0948], ["Zn", "2d", "1/3", "2/3", 0.7784]], "relaxed_in": "r²SCAN", "starting_structure": "a calculated one from the Alexandria database"}, "ground_state": {"method": "r²SCAN", "program": "our DFT code", "energy_above_hull_meV_per_atom": 41, "magnetic_order": "none"}, "run_times": {"this_property": ["Our DFT code, r²SCAN single point with Bader charges (9 atoms, 972 k-points): 44 s on 4 vCPUs (AMD EPYC)."]}}